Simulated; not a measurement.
{"formula": "Ba2FeOsO6", "space_group": "R-3m", "property": "electric field gradients and quadrupole couplings", "method": {"name": "r²SCAN+U (U = 2.5 eV on Fe)", "program": "dft", "known_error": "These runs use the DFT code's usual PAW data, as the ground state did."}, "notes": ["The gradients are for atoms at rest. Vzz is the tensor's principal value of largest size. A coupling is the size of eQVzz/h, for the isotope's tabulated quadrupole moment Q (Stone, IAEA, INDC(NDS)-0833, 2021). A site's number counts its element's sites in the structure's order.", "Spin–orbit coupling is left out, which can move the gradients at and beside Os. In our tests it moved some heavy elements' by next to nothing, and Bi's in Bi₂Se₃ by over half.", "The gradients are those of the magnetic state, whose order, uneven filling of the orbitals or slight distortion can give a site a gradient or an asymmetry that the structure's symmetry forbids. Where it makes a site's atoms differ, the largest is given. An NQR line leaves out the hyperfine field of that order, which would split it.", "The gradient at Os depends on how its open d shell is filled, which spin–orbit coupling, left out here, can change. In our tests on four salts of Fe with nearly degenerate d orbitals, the splittings were mostly 1.6 to 3 times too large.", "The remaining notes are on the crystal's structure and ground state.", "With spin–orbit coupling a gap in r²SCAN+U is usually too narrow, so it needn't be nearer the real one than the gap without.", "The magnetic orders were compared without spin–orbit coupling, which is strong on Os, and can change which is lowest.", "r²SCAN+U can choose the wrong magnetic order, or give one to a crystal that really has none."], "caution": "Some of these results are doubtful; see the notes after them.", "values": {"sites": {"Ba1": {"Vzz_1e21_V_per_m2": 3.82, "asymmetry": 0.0, "isotope": "137Ba", "quadrupole_coupling_size_MHz": 21.8, "highest_NQR_line_MHz": 10.9}, "Ba2": {"Vzz_1e21_V_per_m2": 1.37, "asymmetry": 0.0, "isotope": "137Ba", "quadrupole_coupling_size_MHz": 7.83, "highest_NQR_line_MHz": 3.91}, "Fe": {"Vzz_1e21_V_per_m2": -0.162, "asymmetry": 0.0}, "Os1": {"Vzz_1e21_V_per_m2": 1.49, "asymmetry": 0.0, "Vzz_axis": "along c", "isotope": "189Os", "quadrupole_coupling_size_MHz": 30.9, "highest_NQR_line_MHz": 15.5}, "Os2": {"Vzz_1e21_V_per_m2": -4.82, "asymmetry": 0.0, "Vzz_axis": "along c", "isotope": "189Os", "quadrupole_coupling_size_MHz": 100, "highest_NQR_line_MHz": 50.1}, "O1": {"Vzz_1e21_V_per_m2": -4.54, "asymmetry": 0.92, "isotope": "17O", "quadrupole_coupling_size_MHz": 2.81, "highest_NQR_line_MHz": 0.754}, "O2": {"Vzz_1e21_V_per_m2": 7.58, "asymmetry": 0.01, "isotope": "17O", "quadrupole_coupling_size_MHz": 4.69, "highest_NQR_line_MHz": 1.41}}}, "structure": {"cell": {"a": 5.771, "c": 28.448}, "sites": [["Ba", "6c", 0, 0, 0.1286], ["Ba", "6c", 0, 0, 0.2837], ["Fe", "6c", 0, 0, 0.4057], ["Os", "3a", 0, 0, 0], ["Os", "3b", 0, 0, 0.5], ["O", "18h", 0.1535, 0.8465, 0.4572], ["O", "18h", 0.1611, 0.8389, 0.0392]], "relaxed_in": "r²SCAN+U (U = 2.5 eV on Fe)", "starting_structure": "a calculated one from the Alexandria database"}, "ground_state": {"method": "r²SCAN+U", "program": "dft", "energy_above_hull_meV_per_atom": 7, "magnetic_order": "ferrimagnetic"}, "notes_on_the_results": {"notes": ["By Löwdin's projections in the DFT code, Os1's d orbitals hold 5.69 electrons, and dxy + dx²−y² − (dxz + dyz)/2 − dz² is −0.02, with z along the axis of Vzz; Os2's d orbitals hold 5.78 electrons, and dxy + dx²−y² − (dxz + dyz)/2 − dz² is +0.10, with z along the axis of Vzz. These counts move charge from anions to cations, so they compare only between sites with like neighbours, and to about 0.03 electron. A positive imbalance makes Vzz more positive, but uneven p orbitals, which aren't counted, often outweigh it.", "We haven't compared a gradient at Os1 and Os2 with measurement, so the known error doesn't cover it.", "Where the asymmetry is near 1, Vzz's sign and axis say little.", "The remaining notes are on the crystal's structure and ground state.", "The crystal lies 7 meV per atom above another structure of this formula, one from our own calculations in space group Fm-3m.", "The crystal has moments on Os, which has no U, and in our tests on such compounds the gap in r²SCAN+U was typically a third of HSE06's."]}, "run_times": {"this_property": ["r²SCAN+U single point with electric field gradients (20 atoms, 200 k-points, spin-polarised): 1.8 min on 4 vCPUs (Intel Xeon).", "r²SCAN+U single point (20 atoms, 200 k-points, spin-polarised): 49 s on 16 vCPUs (Intel Xeon).", "Together these used 20 vCPU-minutes."]}}